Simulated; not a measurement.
{"formula": "AgBSe2", "space_group": "I-42d", "property": "Seebeck coefficient against doping and temperature", "of": {"carriers": "holes"}, "method": {"name": "Boltzmann equation at a constant relaxation time, on r²SCAN's bands with spin–orbit coupling", "program": "The DFT code and BoltzTraP2 26.3.1", "known_error": "In our only tests with gaps over 1 eV in r²SCAN, on three oxides and TiCoSb, whose gaps reach 2.2 eV, it fell short of all 14 measured coefficients, typically by a third."}, "notes": ["BoltzTraP2 interpolated the bands from 264 k-points that symmetry leaves distinct, and misses further points near the edges by about 1 meV.", "Each mass is that of one parabolic band with as many holes and the same conductivity or Seebeck coefficient.", "The values without an axis are for grains of all orientations side by side.", "While one sign of carrier conducts, the coefficient depends on how the relaxation time changes with energy, and not on its length. The second set of values has scattering in proportion to the density of states, which in doped crystals missed measurements by more, nearly always falling short, and sometimes had the wrong sign.", "Doping only moves the Fermi level in the static crystal's bands, which is crude at 10²¹ per cm³. Phonon drag and polarons are left out, and whether the crystal can be so doped or so heated isn't calculated.", "The remaining notes are on the crystal's structure and ground state.", "r²SCAN puts Cu's and Ag's filled d levels too high, so such a compound's gap is typically 0.6 to 1.1 eV too narrow, and can close."], "caution": "Some of these results are doubtful; see the notes after them.", "structure": {"cell": {"a": 5.79, "c": 9.119}, "sites": [["Ag", "4a", 0, 0, 0], ["B", "4b", 0, 0, 0.5], ["Se", "8d", 0.3302, 0.25, 0.125]], "relaxed_in": "r²SCAN", "starting_structure": "a calculated one from the Alexandria database"}, "values": {"net_doping_per_cm3": [1e+18, 1e+19, 1e+20, 1e+21], "seebeck_coefficient_microvolt_per_K": {"300 K": [566, 377, 221, 100], "600 K": [727, 530, 337, 165], "900 K": [788, 590, 393, 205]}, "seebeck_coefficient_with_scattering_by_density_of_states_microvolt_per_K": {"300 K": [396, 204, 60, 34], "600 K": [567, 370, 187, 82], "900 K": [668, 470, 279, 132]}, "seebeck_coefficient_by_axis_microvolt_per_K": {"a": {"300 K": [600, 407, 238, 107], "600 K": [741, 544, 349, 172], "900 K": [796, 597, 400, 209]}, "c": {"300 K": [510, 323, 181, 75], "600 K": [685, 488, 299, 141], "900 K": [759, 561, 365, 185]}}, "conductivity_over_relaxation_time_1e18_per_ohm_m_s": {"300 K": [0.043, 0.42, 3.7, 28], "600 K": [0.03, 0.3, 2.9, 25], "900 K": [0.025, 0.25, 2.4, 22]}, "conductivity_over_relaxation_time_by_axis_1e18_per_ohm_m_s": {"a": {"300 K": [0.04, 0.4, 3.9, 33], "600 K": [0.033, 0.33, 3.3, 30], "900 K": [0.029, 0.29, 2.9, 27]}, "c": {"300 K": [0.048, 0.45, 3.3, 18], "600 K": [0.022, 0.22, 2.1, 15], "900 K": [0.015, 0.15, 1.5, 13]}}, "fermi_level_below_the_valence_band_top_eV": {"300 K": [-0.08, -0.02, 0.05, 0.14], "600 K": [-0.27, -0.15, -0.03, 0.11], "900 K": [-0.49, -0.31, -0.13, 0.07]}, "conductivity_mass_in_electron_masses": {"300 K": [0.66, 0.68, 0.75, 0.99], "600 K": [0.95, 0.95, 0.98, 1.1], "900 K": [1.1, 1.1, 1.2, 1.3]}, "seebeck_mass_in_electron_masses": {"300 K": [1.8, 1.9, 2.5, 3.6], "600 K": [3.1, 3.1, 3.2, 3.5], "900 K": [3.3, 3.3, 3.3, 3.3]}, "highest_power_factor_over_relaxation_time_1e10_W_per_m_K2_s": {"300 K": 29, "600 K": 68, "900 K": 94}, "doping_at_that_power_factor_per_cm3": {"300 K": 7e+20, "600 K": 1e+21, "900 K": 1e+21}, "seebeck_coefficient_at_that_power_factor_microvolt_per_K": {"300 K": 119, "600 K": 165, "900 K": 205}, "gap_of_these_bands_eV": 2.1}, "ground_state": {"method": "r²SCAN", "program": "dft", "energy_above_hull_meV_per_atom": 54, "magnetic_order": "none"}, "notes_on_the_results": {"notes": ["The bands have a gap of 2.10 eV, against a gap of 2.14 eV without spin–orbit coupling.", "Within 0.3 eV of their top, the valence bands have maxima at Γ (one valley), at a point near k = (0.64, 0, 0) (4 valleys, in one spin–orbit branch, 0.04 eV lower), at a point near k = (0.64, 0, 0) (4 valleys, in one spin–orbit branch, 0.06 eV lower), at a point near k = (0.4, 0, 0.4) (8 valleys, in one spin–orbit branch, 0.09 eV lower) and further off at other points. Here k is in the reciprocal axes of the conventional cell. Valleys with a barrier of under 15 meV between them count as one. Where the coupling parts the spins, a valley that is named for a point may lie beside it.", "The highest power factor is sought among the dopings of 10¹⁷ to 10²¹ per cm³ that give the coefficient the carriers' own sign, and leave the Fermi level within 0.5 eV of the gap. At 600 and 900 K it is still rising at one of those limits."]}, "run_times": {"this_property": ["r²SCAN+SOC single point with band energies, 3 runs (8 atoms, 75 k-points): from 11 s (bands at 30 k-points) to 27 s (bands at 137 k-points) on 16 vCPUs (AMD EPYC), summing to 61 s.", "r²SCAN+SOC single point with band energies (8 atoms, 75 k-points, bands at 12 k-points): 18 s on 4 vCPUs (AMD EPYC).", "BoltzTraP2, band interpolation and Boltzmann transport (8 atoms, 16 bands, 264 irreducible k-points): 17 s on 4 vCPUs (AMD EPYC).", "BoltzTraP2, band interpolation and search for valleys (8 atoms, 16 bands, 264 irreducible k-points): 15 s on 4 vCPUs (AMD EPYC).", "Together these used 20 vCPU-minutes."]}}